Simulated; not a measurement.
{"step": "Ru(chd)(CO)* → Ru(CO)* + chd*", "abbreviations": {"chd": "1,3-cyclohexadiene, C6H8"}, "face": "Ru(10-11)", "about": "Part of a network of reactions for the thermal atomic layer deposition of Ru on itself. The slab was cut from the crystal at rev-vdW-DF2's lattice (a = 2.711, c = 4.276 Å), and is 6.5 Å thick, with its lowest 50% of atoms held. In rev-vdW-DF2 its surface energy is 10% above that of the lowest face that was tried, (0001). In rev-vdW-DF2's tests of this slab with Cl, CO and an adatom, a finer k-mesh than the energies' moved an energy of adsorption by up to 0.02 eV (1.0%), a wider cell (where the site was the same) by 0.008 eV (0.4%), and more held layers by 0.09 eV (4.8%), where the percentages are of those energies' mean size.", "method": "Plane-wave PAW DFT in our DFT code. rev-vdW-DF2 made the structures and vibrations, from starts that learned potentials proposed, and r²SCAN+rVV10, optB88-vdW and RPBE are single points on those structures. optB88-vdW is close kin to rev-vdW-DF2, so their agreement shows little, and RPBE has no dispersion, so it binds large fragments too weakly. A star marks what is adsorbed. Each fragment is alone in its cell on a clean face, where a film that grows is crowded and rough. Energies are electronic, with no zero-point energy unless they say so. The slab is Ru56, with its lowest 28 atoms held, in a cell of 0.93 nm² by 25 Å, with a dipole correction. Its k-mesh is 2×2 shifted for structures and 3×3 for energies, which are extrapolated from a Gaussian smearing of 0.2 eV. Each energy had a search for lower electronic states. rev-vdW-DF2's also tested for a magnet, and the other methods have spin only where it found one. Wavenumbers are with the slab held still, so by the reduced mass the stretch of a bond to one of its atoms is too low, by up to about half where that atom is much the lighter. Reactants and products are each at their lowest found, and apart, from runs that aren't among those timed here. Atoms count as bonded within 1.22 times the sum of their covalent radii plus 0.1 Å, and hollows of different stacking aren't told apart.", "search": "The learned potential PET-MAD began 32 scans, and refined the lowest, which it also tried at 24 other places. Another learned potential climbed from 32 copies of the lowest tops. DFT tried 2 of the lowest paths, and a lower one may exist. Moves between sites and conformers are taken to be faster than the step. One calculator jumped between all these structures, which is the likely cause of any warning on its trajectory's energy.", "known_errors": ["Against 15 barriers of small molecules on Ru, Rh, Ir and NiAl, derived from measurements (three are those of functionals that match molecular beams, one of them RPBE), the mean absolute error was 0.41 eV (46% of the mean size) in rev-vdW-DF2, 0.50 (55%) in r²SCAN+rVV10, 0.35 (39%) in optB88-vdW and 0.16 (18%) in RPBE. On average rev-vdW-DF2 put the 7 from the gas 0.56 eV (77%) too low, the 5 splittings on the surface 0.29 eV (31%) too low and the 3 recombinations 0.28 eV (22%) too high. In rev-vdW-DF2, 29 differences between them of over 0.2 eV (0.87 on average) were 58% off, and 86% had the right sign. So rev-vdW-DF2 missed our pass mark (0.2 eV and 25%, with differences under 50% off and 85% right in sign). RPBE met it. Trends between faces are barely tested. No measured case had a halogen, a precursor or a large ligand, or was on Mo or a silicide.", "In all 26 whole reactions that were checked against tabulated enthalpies (of metal halides, carbonyls and RuO₄), all four methods put the way from the gaseous precursor to the film too far uphill, by a mean 1.6 to 1.9 eV a molecule (47% to 57% of the mean size). Their spread doesn't show this error, and how it's shared among the steps is unknown.", "A random 162 steps were searched again on PET-MAD alone, about three times as hard and from another seed. In rev-vdW-DF2 its top was over 0.1 eV lower (about 14% of a typical barrier) in 24, and that much higher in 11. Only 10 of the lower ones were converged saddles that lead to the products, and those were at most 0.5 eV lower.", "As a test of the program alone, VASP made r²SCAN+rVV10 single points on the same structures for 1099 steps of smaller fragments without spin. Its barriers differed from our DFT code's by a mean 0.004 eV (0.6% of their mean size), and by at most 0.03."], "outcome": "The top is a saddle that was converged on DFT's forces, with a negative curvature along its mode. DFT relaxations from its two sides gave the structures before and after it. Those could stop at 0.05 eV/Å, so either may be a shelf and no true minimum. It's the highest point of a path of several stages, not all of which DFT followed.", "top_above_the_reactants_eV": {"rev-vdW-DF2": 1.35, "r²SCAN+rVV10": 1.43, "optB88-vdW": 1.26, "RPBE": 1.19, "range": "0.24 eV, 18% of their mean size (0.17 eV without RPBE)"}, "reaction_energy_eV": {"rev-vdW-DF2": 0.04, "r²SCAN+rVV10": 0.02, "optB88-vdW": 0.07, "RPBE": 0.09, "range": "0.07 eV, of values near zero (0.05 eV without RPBE)", "signs": "too near zero to tell"}, "rates": {"about": "By transition-state theory, at kT/h over the highest in free energy of the top and the two sides, with no tunnelling, diffusion or count of equivalent paths. Where two fragments meet, a constant is per site, and is to be multiplied by both coverages. The adsorbate's atoms vibrate harmonically on a rigid slab, with imaginary modes and those under 50 cm⁻¹ raised to that, which understates the entropy of what is loosely bound.", "°C": [200, 300, 400], "forward": {"rev-vdW-DF2_zero_point_change_to_the_top_eV": -0.04, "rev-vdW-DF2_prefactor_over_the_top_at_300_°C_per_s": "8.3e+12", "log10_rate_constant_per_s": {"rev-vdW-DF2": [-1.1, 1.3, 3.1], "r²SCAN+rVV10": [-2.0, 0.6, 2.5], "optB88-vdW": [-0.2, 2.1, 3.7], "RPBE": [0.5, 2.7, 4.3], "range": [2.5, 2.1, 1.8], "range_without_RPBE": [1.8, 1.5, 1.2]}}, "backward": {"rev-vdW-DF2_zero_point_change_to_the_top_eV": -0.03, "rev-vdW-DF2_prefactor_over_the_top_at_300_°C_per_s": "1.0e+13", "log10_rate_constant_per_s": {"rev-vdW-DF2": [-0.6, 1.8, 3.5], "r²SCAN+rVV10": [-1.7, 0.9, 2.7], "optB88-vdW": [0.6, 2.8, 4.4], "RPBE": [1.6, 3.6, 5.1], "range": [3.3, 2.7, 2.4], "range_without_RPBE": [2.3, 1.9, 1.7]}}}, "in_rev-vdW-DF2": {"apart": {"Ru(chd)(CO)*": "Ru to 4 Ru; C to 1 Ru (×2); C to 3 Ru; H to 1 Ru (×2); C to 2 Ru", "Ru(CO)*": "Ru to 4 Ru; C to 3 Ru", "chd*": "C to 2 Ru (×2); H to 1 Ru (×2); C to 1 Ru (×2)"}, "along_the_path": {"before": {"eV_against_the_top_on_the_structures_mesh": -1.12, "parting_Ru1–C6_Å": 2.12, "bonded": "Ru to 4 Ru; C to 1 Ru; C to 2 Ru; H to 1 Ru; C to 3 Ru"}, "top": {"eV_against_the_top_on_the_structures_mesh": 0.0, "parting_Ru1–C6_Å": 3.44, "bonded": "Ru to 4 Ru; C to 1 Ru; H to 1 Ru (×2); C to 2 Ru (×2)"}, "after": {"eV_against_the_top_on_the_structures_mesh": -0.12, "parting_Ru1–C6_Å": 4.01, "bonded": "Ru to 4 Ru; C to 2 Ru (×3); H to 1 Ru (×2)"}}, "at_the_top": {"bonds_to_the_slab_Å": {"Ru1–Ru(s)": [2.49, 2.53, 2.58, 2.58], "C2–Ru(s)": [2.11], "H3–Ru(s)": [1.95], "C14–Ru(s)": [2.28, 2.52], "H15–Ru(s)": [1.91], "C16–Ru(s)": [2.0, 2.16]}, "own_bonds_Å": {"C2–H3": 1.16, "C2–C4": 1.47, "C4–C6": 1.35, "C6–C8": 1.49, "Ru1–H10": 1.92, "C8–H10": 1.15, "C8–C11": 1.53, "C2–C14": 1.49, "C11–C14": 1.53, "C14–H15": 1.17, "Ru1–C16": 2.11, "Ru1–O17": 2.23, "C16–O17": 1.25}, "bader_charge_e": -0.75, "bader_charges_e": {"Ru1": 0.21, "C2": -0.18, "C4": -0.02, "C6": -0.04, "C8": 0.04, "C11": 0.06, "C14": -0.23, "C16": 0.44, "O17": -1.07}, "work_function_eV": {"clean": 5.2, "with_it": 4.3}, "d_band_centre_of_the_bonded_atoms_when_clean_eV": -1.38, "largest_move_of_a_slab_atom_Å": 0.18, "wavenumbers_cm-1": "45i 72 79 88 118 143 163 171 184 255 268 291 314 355 394 476 492 530 542 682 713 796 852 874 905 925 953 971 996 1057 1079 1130 1160 1206 1225 1252 1307 1328 1372 1394 1414 1453 1571 2227 2287 2427 2865 2935 2975 3050 3077", "structure_Å": "Ru1 0.00 0.00 1.56; C2 -4.27 -0.36 1.72; H3 -5.40 -0.62 1.82; C4 -3.88 0.71 2.64; H5 -4.49 1.61 2.65; C6 -2.81 0.61 3.46; H7 -2.52 1.46 4.09; C8 -2.00 -0.63 3.58; H9 -1.74 -0.82 4.63; H10 -0.93 -0.50 3.17; C11 -2.67 -1.87 2.98; H12 -3.42 -2.21 3.72; H13 -1.94 -2.69 2.85; C14 -3.44 -1.59 1.68; H15 -4.16 -2.50 1.57; C16 2.07 0.40 1.51; O17 1.84 0.46 2.73; Ru(s) 1.18 -1.42 -0.24; Ru(s) 1.25 1.35 -0.25; Ru(s) -1.39 1.40 0.05; Ru(s) -1.42 -1.49 0.09; Ru(s) -3.67 -0.03 -0.28; Ru(s) 3.48 -0.06 0.17; Ru(s) -3.66 -2.78 -0.25"}}, "doubts": ["Some of these results are doubtful; see the notes after them."], "notes_on_the_results": {"doubts": ["Ru(chd)(CO)* has a ring that lies on the slab, and holds its Ru by only one carbon, so it's well on the way to splitting."]}, "run_times": ["a search for a fragment's poses with the learned potential PET-MAD (73 atoms): 608 s on 16 vCPUs (Intel Xeon).", "a search for a step's saddles with the learned potential PET-MAD (73 atoms): 2,333 s on 16 vCPUs (AMD EPYC).", "rev-vdW-DF2 search for a saddle and its ends in our DFT code, with the learned potential PET-MAD choosing the steps (73 atoms): 1,102 s on 16 vCPUs (Intel Xeon).", "rev-vdW-DF2 relaxation of a slab in our DFT code (56 atoms): 27 s on 16 vCPUs (AMD EPYC).", "rev-vdW-DF2 single point on a slab in our DFT code, with a search for lower electronic states, 3 runs (56 to 73 atoms): 19 to 475 s each on 16 vCPUs (AMD EPYC, Intel Xeon).", "r²SCAN+rVV10 single point on a slab in our DFT code, with a search for lower electronic states, 2 runs (56 to 73 atoms): 107 to 386 s each on 16 vCPUs (AMD EPYC, Intel Xeon).", "optB88-vdW single point on a slab in our DFT code, with a search for lower electronic states, 2 runs (56 to 73 atoms): 47 to 68 s each on 16 vCPUs (AMD EPYC, Intel Xeon).", "RPBE single point on a slab in our DFT code, with a search for lower electronic states, 2 runs (56 to 73 atoms): 29 to 153 s each on 16 vCPUs (AMD EPYC, Intel Xeon).", "searches for saddles and their ends with a learned potential, and not DFT (73 atoms): 36 s on one shared H100.", "rev-vdW-DF2 force constants of an adsorbate by finite differences in our DFT code, 3 runs (73 atoms): 515 to 549 s each on 16 vCPUs (AMD EPYC, Intel Xeon)."]}